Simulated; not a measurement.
{"formula": "ScPd5B", "space_group": "P4/mmm", "property": "plasma frequency and Fermi velocity", "method": {"name": "r²SCAN", "program": "The DFT code and BoltzTraP2 26.3.1", "known_error": "In our tests on 28 metals, its plasma frequencies missed the measured ones by 13% in the median and were mostly too high, most of all in the magnets Fe and FeSn, at 1.7 and 2.6 times the measured."}, "notes": ["BoltzTraP2 interpolated the bands from 196 irreducible k-points. The sums over the Fermi surface are at 300 K, without spin–orbit coupling. The plasma frequency is Drude's, unscreened. All electrons are taken to have one mean free path λ, which isn't calculated. Correlations that make electrons heavier are left out."], "structure": {"cell": {"a": 3.821, "c": 6.852}, "sites": [["Sc", "1a", 0, 0, 0], ["Pd", "1c", 0.5, 0.5, 0], ["Pd", "4i", 0, 0.5, 0.3068], ["B", "1d", 0.5, 0.5, 0.5]], "relaxed_in": "r²SCAN", "starting_structure": "a calculated one from the Alexandria database"}, "values": {"plasma_frequency_eV": 3.97, "rms_fermi_velocity_1e5_m_per_s": 4.81, "resistivity_times_mean_free_path_1e-16_ohm_m2": 16.4, "lowest_plasma_frequency_eV": 3.67, "highest_plasma_frequency_eV": 4.12, "resistivity_times_mean_free_path_along_best_axis_1e-16_ohm_m2": 15.4, "resistivity_times_mean_free_path_along_worst_axis_1e-16_ohm_m2": 18.8}, "ground_state": {"method": "r²SCAN", "program": "dft", "energy_above_hull_meV_per_atom": 61, "magnetic_order": "none"}, "notes_on_the_results": {"notes": ["The plasma frequency is 4.12 eV in the ab plane and 3.67 along c, with a root mean square of 3.97. On their own k-mesh, these sums have 0.37 states per eV and atom at the Fermi level.", "The resistivity times λ is 15.4 × 10⁻¹⁶ Ω m² in the ab plane and 18.8 along c, with a harmonic mean of 16.4."]}, "run_times": {"this_property": ["r²SCAN single point with band energies, 2 runs (7 atoms, 400 k-points): 11 s (bands at 196 k-points) and 12 s (bands at 84 k-points) on 4 vCPUs.", "r²SCAN single point with band energies (7 atoms, 400 k-points, bands at 320 k-points): 9 s on 16 vCPUs (AMD EPYC).", "BoltzTraP2, band interpolation and Boltzmann transport, 2 runs (7 atoms, 5 bands): 7 s (84 irreducible k-points) and 9 s (196 irreducible k-points) on 4 vCPUs (Intel Xeon).", "Together these used 5.0 vCPU-minutes."]}}